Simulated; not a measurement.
{"formula": "Sr5Nb4O15", "space_group": "P-3c1", "property": "vacancy", "of": {"defect": "O vacancy", "site": ["O", "12g", 0.1025, 0.3322, 0.4444], "charge": 0}, "method": {"name": "r²SCAN supercell, relaxed in a fixed cell", "program": "dft", "known_error": "In 25 pure metals the vacancy's energy was 0.3 eV from the measured one on average and up to 1.1 eV off, and O's in twelve oxides 0.8 eV and up to 1.9; no alloy or metallic compound was checked, and of magnetic compounds only two oxides, whose O vacancies were 0.3 and 0.9 eV too high."}, "notes": ["It is in a supercell of 144 atoms that repeats every 9.8 Å.", "In the compound the chemical potential of O is at most its element's, and wherever it is lower, the vacancy costs less by as much.", "This functional tends to spread electrons that may really be localised, with a distortion and a deep level, and no starting structure was made to localise a single one.", "Only the neutral defect was calculated, though in a crystal with a gap a charged one may cost less.", "An element's sites are numbered in the order in which the structure lists them.", "The remaining notes are on the crystal's structure and ground state.", "In a wide-gap oxide of Ti, V, Nb, Ta, Mo or W, the gap in r²SCAN is typically 0 to 15% below the measured edge of absorption, by our tests."], "structure": {"cell": {"a": 5.671, "c": 22.955}, "sites": [["Sr", "2a", 0, 0, 0.25], ["Sr", "4d", "1/3", "2/3", 0.0297], ["Sr", "4d", "1/3", "2/3", 0.3584], ["Nb", "4c", 0, 0, 0.0906], ["Nb", "4d", "1/3", "2/3", 0.1972], ["O", "6f", 0.4571, 0, 0.25], ["O", "12g", 0.1025, 0.3322, 0.4444], ["O", "12g", 0.12, 0.3321, 0.6539]], "relaxed_in": "r²SCAN", "starting_structure": "a measured one from the Crystallography Open Database"}, "values": {"formation_energy_with_its_atom_put_in_its_element_eV": 5.96, "the_same_with_no_atom_moved_eV": 6.6, "element_as": "O₂ molecules", "change_of_net_moment_muB": 0.2}, "ground_state": {"method": "r²SCAN", "program": "dft", "energy_above_hull_meV_per_atom": 0, "magnetic_order": "none"}, "notes_on_the_results": {"notes": ["Of the sites that DFT relaxed, the cheapest is O2.", "Relaxing moves the nearest atom, Nb, by 0.22 Å outwards.", "The crystal's gap in r²SCAN is 3.42 eV, and the vacancy leaves 1.0 electrons in it, about 2.9 eV above the valence band, and 1.0 electrons in the conduction band or near it. In so small a cell, the vacancy's energy can lie 0.5 eV from a lone one's.", "A learned potential (PET-OMat) gave DFT its first guesses, and found no other low minimum by pushing the atoms around this vacancy. From the undistorted crystal, DFT reached the same energy. Also relaxed: O1, 0.27 eV higher (its largest move is O's 0.13 Å and its highest filled level lies about 2.9 eV above the valence band); O3 from the undistorted crystal, 0.45 eV higher (its largest move is O's 0.32 Å and its highest filled level lies about 3.0 eV above the valence band)."]}, "run_times": {"this_property": ["Choice of a supercell: 2 s on 16 vCPUs (AMD EPYC).", "The learned potential PET-OMat, relaxations of a supercell with a vacancy (143 atoms, 3 defect positions): 12 min on 16 vCPUs (AMD EPYC).", "r²SCAN relaxation in a fixed cell, 9 runs (4 k-points): from 77 s (143 atoms, 10 steps) to 4.3 min (143 atoms, spin-polarised, 7 steps) on 16 vCPUs, summing to 24 min.", "r²SCAN single point, 16 runs: from 11 s (48 atoms, 36 k-points) to 6.0 min (143 atoms, 12 k-points, spin-polarised) on 16 vCPUs (AMD EPYC), summing to 32 min.", "r²SCAN single point (48 atoms, 12 k-points): 10 s on 4 vCPUs (AMD EPYC).", "Together these used 18 vCPU-hours.", "Its runs, timed or not, include those on the perfect crystal, but not any shared ones behind its element's energy."]}}